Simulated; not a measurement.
{"formula": "BaCaN", "space_group": "P3m1", "property": "Bader charges", "method": {"name": "r²SCAN+rVV10, with Bader's analysis of the density", "program": "our DFT code", "known_error": "In our tests on over 100 crystals, our DFT code's and VASP's mean charges of an element differed by 0.01 e in the median, and by about 0.3 e at most, in perchlorates, where our DFT code's match a calculation with all the electrons."}, "notes": ["A Bader charge is not an oxidation state: in a salt it's usually smaller, and in an alloy it also counts how the atoms share the space.", "Our own script averages the atoms' charges, and gives any maximum of the density on a bond between two like atoms of a non-metal or metalloid to those atoms.", "Electrons between the atoms, as in an electride, count as an atom's unless the density has a maximum there."], "structure": {"cell": {"a": 3.757, "c": 7.025}, "sites": [["Ba", "1a", 0, 0, 0], ["Ca", "1b", "1/3", "2/3", 0.3934], ["N", "1c", "2/3", "1/3", 0.2191]], "relaxed_in": "r²SCAN+rVV10", "starting_structure": "a calculated one from the Alexandria database"}, "values": {"mean_charges_e": {"Ba": 1.03, "Ca": 0.91, "N": -1.94}, "mean_basin_volumes_Å3": {"Ba": 33.4, "Ca": 31.1, "N": 21.4}}, "ground_state": {"method": "r²SCAN+rVV10", "program": "our DFT code", "energy_above_hull_meV_per_atom": 52, "magnetic_order": "none"}, "run_times": {"this_property": ["Our DFT code, r²SCAN+rVV10 single point with Bader charges (3 atoms, 3,000 k-points): 49 s on 4 vCPUs (Intel Xeon)."]}}